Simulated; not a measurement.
{"formula": "Ba3SrY8Cu4O20", "space_group": "Pm", "property": "band gap and magnetic moments under pressure", "method": {"name": "r²SCAN, from cells of slightly less and more volume with the shape and atoms relaxed, at 0 K", "program": "dft", "known_error": "In our tests of r²SCAN on nine mostly stiff crystals without moments, the gap's dE/d ln V was on average 1.0 eV from the measured one and its dE/dP 7 meV per GPa, though a soft crystal's error per GPa can be many times that, and those tests say nothing of a magnet's slopes."}, "notes": ["The remaining notes are on the crystal's structure and ground state.", "r²SCAN can choose the wrong magnetic order, or give one to a crystal that really has none."], "caution": "Some of these results are doubtful; see the notes after them.", "structure": {"cell": {"a": 7.142, "b": 5.646, "c": 12.116, "beta": 90.08}, "sites": [["Ba", "1a", 0, 0, 0], ["Ba", "1a", 0.364, 0, 0.5012], ["Ba", "1b", 0.5005, 0.5, 0.3114], ["Sr", "1b", 0.8535, 0.5, 0.8143], ["Y", "1a", 0.5371, 0, 0.832], ["Y", "1a", 0.5465, 0, 0.1175], ["Y", "1a", 0.8184, 0, 0.6199], ["Y", "1a", 0.828, 0, 0.3321], ["Y", "1b", 0.0347, 0.5, 0.481], ["Y", "1b", 0.0457, 0.5, 0.1927], ["Y", "1b", 0.3159, 0.5, 0.6952], ["Y", "1b", 0.3265, 0.5, 0.9791], ["Cu", "1a", 0.148, 0, 0.7465], ["Cu", "1a", 0.2148, 0, 0.2448], ["Cu", "1b", 0.6506, 0.5, 0.5688], ["Cu", "1b", 0.7155, 0.5, 0.0659], ["O", "1a", 0.5124, 0, 0.3057], ["O", "1a", 0.8528, 0, 0.8076], ["O", "1b", 0.0084, 0.5, 1.0005], ["O", "1b", 0.3503, 0.5, 0.5073], ["O", "2c", 0.0752, 0.2469, 0.6358], ["O", "2c", 0.0966, 0.2432, 0.3383], ["O", "2c", 0.2684, 0.242, 0.8387], ["O", "2c", 0.2857, 0.2454, 0.1329], ["O", "2c", 0.5821, 0.2582, 0.6814], ["O", "2c", 0.5981, 0.2584, 0.9724], ["O", "2c", 0.7663, 0.257, 0.474], ["O", "2c", 0.7864, 0.255, 0.178]], "relaxed_in": "r²SCAN", "starting_structure": "a calculated one from the Materials Project"}, "values": {"gap_slope_with_pressure_meV_per_GPa": 7.0, "gap_slope_with_log_volume_eV": -0.92, "least_direct_gap_slope_with_log_volume_eV": 0.32, "log_moment_slope_with_log_volume": 0.07, "hydrostatic_bulk_modulus_GPa": 132}, "ground_state": {"method": "r²SCAN", "program": "dft", "energy_above_hull_meV_per_atom": 11, "band_gap_eV": 1.47, "magnetic_order": "ferrimagnetic"}, "notes_on_the_results": {"notes": ["With 2% less and more volume (steps of 0.02 in ln V), and the shape and atoms relaxed, in the same magnetic order, the pressure changes by +2.76 and −2.50 GPa, which is a bulk modulus of 132 GPa. Each 1% of volume changes a by 0.46%, b by 0.26% and c by 0.28%, and the angles too.", "The r²SCAN gap changes by +17 meV when squeezed and by −19 meV when stretched, so dE/d ln V is −0.92 eV and dE/dP is 7.0 meV per GPa.", "The least direct gap changes by −6 meV when squeezed and by +7 meV when stretched, so its dE/d ln V is 0.32 eV and its dE/dP is −2.4 meV per GPa.", "The integral of the spin density's size, which is 0.13 μB per atom, changes by −0.13% when squeezed and by +0.15% when stretched, so d ln m/d ln V is 0.07.", "A slope of under 1 eV in the volume is within the method's error, so even its sign is unsure.", "The remaining notes are on the crystal's structure and ground state.", "Its opposed Cu moments are equal, as in an antiferromagnet, and it counts as ferrimagnetic only because no symmetry relates their sites.", "Without a U, the gap in r²SCAN of a compound with moments on an open d shell can be several times too narrow."]}, "run_times": {"this_property": ["r²SCAN relaxation in a fixed cell, 7 runs (36 atoms, 80 k-points, spin-polarised): from 78 s (3 steps) to 7.2 min (5 steps) on 16 vCPUs, summing to 33 min.", "r²SCAN single point with band energies, 3 runs (36 atoms, 80 k-points, spin-polarised): from 48 s (bands at 32 k-points) to 53 s (bands at 31 k-points) on 16 vCPUs (AMD EPYC), summing to 2.5 min.", "Together these used 9.4 vCPU-hours."]}}